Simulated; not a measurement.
{"series": "A free film of polar orthorhombic (Pca2₁) HfO2 with (111) faces, 5 layers of cations thick, at its crystal's own lattice, with n × (O replaced by NH) on each face of the cell", "what_changes": "the number n", "about": "These values are gathered from the members' own records, and the series may have further members that aren't given here. A pair of members is compared in the methods that have both. The methods disagree on it if two put it in opposite orders, each by more than any stated margin, and it's otherwise too close to tell if one is within that margin. Signs are counted likewise. A percentage is null where the mean size is within the margin. Agreement between methods doesn't show that they're right.", "quantities": [{"quantity": "the film's energy over the compound's usual crystal, against free NH3 and H2O at 0 K, in meV per cation", "methods_and_checks": ["Single points, in VASP unless another code is named, on r²SCAN+rVV10 structures that the learned potential PET-MAD searched, at 0 K with static nuclei. One-shot HSE06 is HSE06's energy and levels on r²SCAN+rVV10's orbitals, without self-consistency. It hasn't been checked against measurements. A search with twice the effort, from another seed, found a lower form, by over 0.02 J/m², in 3 of 34 films with an ending or moved ions that keep their phase. The largest gain was 0.09 J/m², or 8% of their mean surface energy. The records give the forms so found, but a film with no such start may have missed as much."], "members": [{"member": "n = 2", "note": "Its faces have over 11 μC/cm² of uncancelled charge.", "r²SCAN+rVV10": 722.7, "r²SCAN": 673.2, "PBEsol": 625.3, "LDA": 683.8, "one-shot HSE06": 625.4}, {"member": "n = 4", "note": "Its faces have over 11 μC/cm² of uncancelled charge.", "r²SCAN+rVV10": 962.1, "r²SCAN": 920.3, "PBEsol": 844.3, "LDA": 901.0, "one-shot HSE06": 855.5}], "agreement": {"margin": 3.0, "all methods": {"on_each_member's_sign": {"agree": 2, "disagree": 0}, "on_each_pair's_order": {"agree": 1, "disagree": 0}}, "r²SCAN against r²SCAN+rVV10": {"on_each_member's_sign": {"agree": 2, "disagree": 0}, "on_each_pair's_order": {"agree": 1, "disagree": 0}, "mean_difference": -45.7, "mean_absolute_difference_as_percent_of_the_mean_size": 5.4, "mean_absolute_difference_in_changes_between_members_as_percent_of_their_mean_size": 3.2}, "PBEsol against r²SCAN+rVV10": {"on_each_member's_sign": {"agree": 2, "disagree": 0}, "on_each_pair's_order": {"agree": 1, "disagree": 0}, "mean_difference": -108.0, "mean_absolute_difference_as_percent_of_the_mean_size": 12.8, "mean_absolute_difference_in_changes_between_members_as_percent_of_their_mean_size": 8.5}, "LDA against r²SCAN+rVV10": {"on_each_member's_sign": {"agree": 2, "disagree": 0}, "on_each_pair's_order": {"agree": 1, "disagree": 0}, "mean_difference": -50.0, "mean_absolute_difference_as_percent_of_the_mean_size": 5.9, "mean_absolute_difference_in_changes_between_members_as_percent_of_their_mean_size": 9.3}, "one-shot HSE06 against r²SCAN+rVV10": {"on_each_member's_sign": {"agree": 2, "disagree": 0}, "on_each_pair's_order": {"agree": 1, "disagree": 0}, "mean_difference": -102.0, "mean_absolute_difference_as_percent_of_the_mean_size": 12.1, "mean_absolute_difference_in_changes_between_members_as_percent_of_their_mean_size": 3.9}}}, {"quantity": "the film's gap, in eV", "methods_and_checks": ["Single points, in VASP unless another code is named, on r²SCAN+rVV10 structures that the learned potential PET-MAD searched, at 0 K with static nuclei. One-shot HSE06 is HSE06's energy and levels on r²SCAN+rVV10's orbitals, without self-consistency. The crystals' ionisation energies in HSE06, one-shot or self-consistent, against 9 from photoemission on oxides and GaN: 7% off on average (our mark is 10%), and 3 are too large in size; the changes between them are 71% off (mark 50%), and 24 of 27 go the right way. This missed our marks. A search with twice the effort, from another seed, found a lower form, by over 0.02 J/m², in 3 of 34 films with an ending or moved ions that keep their phase. The largest gain was 0.09 J/m², or 8% of their mean surface energy. The records give the forms so found, but a film with no such start may have missed as much. With hydrogen on the faces, the levels depend on which of several nearly tied arrangements is lowest. In 33 of our first 94 watered films with several forms, those within 0.1 eV of each other differed by over 0.5 eV in the vacuum's step, and by up to 1.9 eV, or 30% of an ionisation energy. One-shot gaps are wider than self-consistent ones by 10% in TiO2, 32% in CeO2, and within 5% of them in our other compounds that had both."], "members": [{"member": "n = 2", "note": "Its faces have over 11 μC/cm² of uncancelled charge.", "r²SCAN+rVV10": 3.31, "one-shot HSE06": 4.36}, {"member": "n = 4", "note": "Its faces have over 11 μC/cm² of uncancelled charge.", "r²SCAN+rVV10": 2.79, "one-shot HSE06": 3.53}], "agreement": {"margin": 0.05, "one-shot HSE06 against r²SCAN+rVV10": {"on_each_member's_sign": {"agree": 2, "disagree": 0}, "on_each_pair's_order": {"agree": 1, "disagree": 0}, "mean_difference": 0.895, "mean_absolute_difference_as_percent_of_the_mean_size": 29.3, "mean_absolute_difference_in_changes_between_members_as_percent_of_their_mean_size": 59.6}}}, {"quantity": "the energy of the change from the bare film, against free NH3 and H2O at 0 K, in eV for each (O replaced by NH)", "methods_and_checks": ["Single points, in VASP unless another code is named, on r²SCAN+rVV10 structures that the learned potential PET-MAD searched, at 0 K with static nuclei. One-shot HSE06 is HSE06's energy and levels on r²SCAN+rVV10's orbitals, without self-consistency. It hasn't been checked against measurements. A search with twice the effort, from another seed, found a lower form, by over 0.02 J/m², in 3 of 34 films with an ending or moved ions that keep their phase. The largest gain was 0.09 J/m², or 8% of their mean surface energy. The records give the forms so found, but a film with no such start may have missed as much."], "members": [{"member": "n = 2", "note": "Its faces have over 11 μC/cm² of uncancelled charge.", "r²SCAN+rVV10": 0.918, "r²SCAN": 0.952, "PBEsol": 0.833, "LDA": 0.837, "one-shot HSE06": 0.866}, {"member": "n = 4", "note": "Its faces have over 11 μC/cm² of uncancelled charge.", "r²SCAN+rVV10": 1.058, "r²SCAN": 1.094, "PBEsol": 0.964, "LDA": 0.962, "one-shot HSE06": 1.008}], "agreement": {"margin": 0.03, "all methods": {"on_each_member's_sign": {"agree": 2, "disagree": 0}, "on_each_pair's_order": {"agree": 1, "disagree": 0}}, "r²SCAN against r²SCAN+rVV10": {"on_each_member's_sign": {"agree": 2, "disagree": 0}, "on_each_pair's_order": {"agree": 1, "disagree": 0}, "mean_difference": 0.035, "mean_absolute_difference_as_percent_of_the_mean_size": 3.5, "mean_absolute_difference_in_changes_between_members_as_percent_of_their_mean_size": 1.4}, "PBEsol against r²SCAN+rVV10": {"on_each_member's_sign": {"agree": 2, "disagree": 0}, "on_each_pair's_order": {"agree": 1, "disagree": 0}, "mean_difference": -0.0895, "mean_absolute_difference_as_percent_of_the_mean_size": 9.1, "mean_absolute_difference_in_changes_between_members_as_percent_of_their_mean_size": 6.4}, "LDA against r²SCAN+rVV10": {"on_each_member's_sign": {"agree": 2, "disagree": 0}, "on_each_pair's_order": {"agree": 1, "disagree": 0}, "mean_difference": -0.0885, "mean_absolute_difference_as_percent_of_the_mean_size": 9.0, "mean_absolute_difference_in_changes_between_members_as_percent_of_their_mean_size": 10.7}, "one-shot HSE06 against r²SCAN+rVV10": {"on_each_member's_sign": {"agree": 2, "disagree": 0}, "on_each_pair's_order": {"agree": 1, "disagree": 0}, "mean_difference": -0.051, "mean_absolute_difference_as_percent_of_the_mean_size": 5.2, "mean_absolute_difference_in_changes_between_members_as_percent_of_their_mean_size": 1.4}}}, {"quantity": "the vacuum's level beside the polarisation's negative face, over that beside its positive one, in eV", "methods_and_checks": ["Single points, in VASP unless another code is named, on r²SCAN+rVV10 structures that the learned potential PET-MAD searched, at 0 K with static nuclei. One-shot HSE06 is HSE06's energy and levels on r²SCAN+rVV10's orbitals, without self-consistency. It hasn't been checked against measurements. A search with twice the effort, from another seed, found a lower form, by over 0.02 J/m², in 3 of 34 films with an ending or moved ions that keep their phase. The largest gain was 0.09 J/m², or 8% of their mean surface energy. The records give the forms so found, but a film with no such start may have missed as much. With hydrogen on the faces, the levels depend on which of several nearly tied arrangements is lowest. In 33 of our first 94 watered films with several forms, those within 0.1 eV of each other differed by over 0.5 eV in the vacuum's step, and by up to 1.9 eV, or 30% of an ionisation energy."], "members": [{"member": "n = 2", "note": "Its faces have over 11 μC/cm² of uncancelled charge.", "r²SCAN+rVV10": 1.49, "r²SCAN": 1.49, "PBEsol": 1.38, "LDA": 1.4}, {"member": "n = 4", "note": "Its faces have over 11 μC/cm² of uncancelled charge.", "r²SCAN+rVV10": 1.42, "r²SCAN": 1.43, "PBEsol": 1.31, "LDA": 1.34}], "agreement": {"margin": 0.05, "all methods": {"on_each_member's_sign": {"agree": 2, "disagree": 0}, "on_each_pair's_order": {"agree": 1, "disagree": 0}}, "r²SCAN against r²SCAN+rVV10": {"on_each_member's_sign": {"agree": 2, "disagree": 0}, "on_each_pair's_order": {"agree": 1, "disagree": 0}, "mean_difference": 0.005, "mean_absolute_difference_as_percent_of_the_mean_size": 0.3, "mean_absolute_difference_in_changes_between_members_as_percent_of_their_mean_size": 14.3}, "PBEsol against r²SCAN+rVV10": {"on_each_member's_sign": {"agree": 2, "disagree": 0}, "on_each_pair's_order": {"agree": 1, "disagree": 0}, "mean_difference": -0.11, "mean_absolute_difference_as_percent_of_the_mean_size": 7.6, "mean_absolute_difference_in_changes_between_members_as_percent_of_their_mean_size": 0.0}, "LDA against r²SCAN+rVV10": {"on_each_member's_sign": {"agree": 2, "disagree": 0}, "on_each_pair's_order": {"agree": 1, "disagree": 0}, "mean_difference": -0.085, "mean_absolute_difference_as_percent_of_the_mean_size": 5.8, "mean_absolute_difference_in_changes_between_members_as_percent_of_their_mean_size": 14.3}}}, {"quantity": "the polar shift in the film's middle, as a percentage of the crystal's", "methods_and_checks": ["Single points, in VASP unless another code is named, on r²SCAN+rVV10 structures that the learned potential PET-MAD searched, at 0 K with static nuclei. One-shot HSE06 is HSE06's energy and levels on r²SCAN+rVV10's orbitals, without self-consistency. It hasn't been checked against measurements. A search with twice the effort, from another seed, found a lower form, by over 0.02 J/m², in 3 of 34 films with an ending or moved ions that keep their phase. The largest gain was 0.09 J/m², or 8% of their mean surface energy. The records give the forms so found, but a film with no such start may have missed as much. With hydrogen on the faces, the levels depend on which of several nearly tied arrangements is lowest. In 33 of our first 94 watered films with several forms, those within 0.1 eV of each other differed by over 0.5 eV in the vacuum's step, and by up to 1.9 eV, or 30% of an ionisation energy."], "members": [{"member": "n = 2", "note": "Its faces have over 11 μC/cm² of uncancelled charge.", "r²SCAN+rVV10": 77.0}, {"member": "n = 4", "note": "Its faces have over 11 μC/cm² of uncancelled charge.", "r²SCAN+rVV10": 74.0}]}]}